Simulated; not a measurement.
{"formula": "CaRu4P3", "space_group": "P4/mmm", "property": "plasma frequency and Fermi velocity", "method": {"name": "r²SCAN", "program": "The DFT code and BoltzTraP2 26.3.1", "known_error": "In our tests on 28 metals, its plasma frequencies missed the measured ones by 13% in the median and were mostly too high, most of all in the magnets Fe and FeSn, at 1.7 and 2.6 times the measured."}, "notes": ["BoltzTraP2 interpolated the bands from 1014 irreducible k-points. The sums over the Fermi surface are at 300 K, without spin–orbit coupling. The plasma frequency is Drude's, unscreened. All electrons are taken to have one mean free path λ, which isn't calculated. Correlations that make electrons heavier are left out."], "structure": {"cell": {"a": 3.981, "c": 7.761}, "sites": [["Ca", "1a", 0, 0, 0], ["Ru", "4i", 0, 0.5, 0.3213], ["P", "1b", 0, 0, 0.5], ["P", "2h", 0.5, 0.5, 0.1771]], "relaxed_in": "r²SCAN", "starting_structure": "a calculated one from the Alexandria database"}, "values": {"plasma_frequency_eV": 4.33, "rms_fermi_velocity_1e5_m_per_s": 3.98, "resistivity_times_mean_free_path_1e-16_ohm_m2": 11.6, "lowest_plasma_frequency_eV": 3.82, "highest_plasma_frequency_eV": 4.56, "resistivity_times_mean_free_path_along_best_axis_1e-16_ohm_m2": 10.5, "resistivity_times_mean_free_path_along_worst_axis_1e-16_ohm_m2": 14.6}, "ground_state": {"method": "r²SCAN", "program": "dft", "energy_above_hull_meV_per_atom": 67, "magnetic_order": "none"}, "notes_on_the_results": {"notes": ["The plasma frequency is 4.56 eV in the ab plane and 3.82 along c, with a root mean square of 4.33. On their own k-mesh, these sums have 0.69 states per eV and atom at the Fermi level.", "The resistivity times λ is 10.5 × 10⁻¹⁶ Ω m² in the ab plane and 14.6 along c, with a harmonic mean of 11.6."]}, "run_times": {"this_property": ["r²SCAN single point with band energies, 2 runs (8 atoms, 384 k-points): 14 s (bands at 72 k-points) and 18 s (bands at 168 k-points) on 4 vCPUs (AMD EPYC).", "r²SCAN single point with band energies, 5 runs (8 atoms, 384 k-points): from 6 s (bands at 320 k-points) to 16 s (bands at 1,014 k-points) on 16 vCPUs (AMD EPYC), summing to 47 s.", "BoltzTraP2, band interpolation and Boltzmann transport, 4 runs (8 atoms, 9 bands): from 7 s (72 irreducible k-points) to 14 s (1,014 irreducible k-points) on 4 vCPUs (AMD EPYC), summing to 37 s.", "Together these used 17 vCPU-minutes."]}}